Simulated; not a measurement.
{"formula": "La2Pd3AuP4", "space_group": "P-4m2", "property": "orbital make-up of the electronic states", "method": {"name": "r²SCAN, with Löwdin's projections of the states", "program": "our DFT code", "known_error": "In our tests on 61 crystals, our DFT code and VASP agreed within 0.05 eV on a centre and 1 point on a share nine times in ten, but another choice of orbitals often changes a share by 10 to 60% of itself, and typically moves a centre by 0.1 eV, or by 0.3 for an early metal's d and 0.7 for a metal's p."}, "notes": ["Our DFT code projects the states on free atoms' orbitals, made orthogonal by Löwdin's method, and our own script averages over energy, so counts and shares are approximate.", "A shell's centre is the mean energy of the middle 80% of its filled states, over all its element's atoms, and its marks are the means around their 10% and 90% points. Its count includes its share of the bonds, so a formally empty shell has one too.", "Energies are from the Fermi level, and states are counted down to −12 eV, or −17 for La 5d and P 3p. A shell may have gaps between its marks, so its centre is a mean and needn't be a level. Weight in a distant band can pull a mark far out, and the centre too.", "Densities of states are of both spins, and are converged to about 5%, except beside narrow peaks and in dips. Those at the Fermi level are averaged over about 0.1 eV, so beside a steep edge they take in its tail.", "The rest of the states lies in shells that aren't named, such as most elements' outer s, or in no orbital, as between the atoms. Most metals' empty p shells aren't projected on, so their neighbours' counts and shares take in part of that weight.", "The d shell of La is wide enough to take in part of the neighbours' states, so its weight in the filled states and at the Fermi level can be too high.", "The f shell of La is empty in the free atom, so its count is mixed in from other states, and its weight in the filled states and at the Fermi level depends much on the projection.", "These states are calculated without spin–orbit coupling, which would split Au 5d."], "values": {"filled_shells": {"La 5d": {"electrons_per_atom": 2.1, "centre_eV": -3.33, "lower_mark_eV": null, "upper_mark_eV": -0.7}, "La 4f": {"electrons_per_atom": 0.2, "centre_eV": -2.15, "lower_mark_eV": -6.0, "upper_mark_eV": -0.3}, "Pd 4d": {"electrons_per_atom": 9.1, "centre_eV": -4.01, "lower_mark_eV": -6.2, "upper_mark_eV": -1.8}, "Au 5d": {"electrons_per_atom": 9.5, "centre_eV": -5.4, "lower_mark_eV": -6.5, "upper_mark_eV": -3.0}, "P 3p": {"electrons_per_atom": 3.6, "centre_eV": -4.13, "lower_mark_eV": -6.7, "upper_mark_eV": -1.0}}, "states_at_the_fermi_level_per_eV_per_atom": 0.28, "mean_states_per_eV_per_atom_in_ranges_from_the_fermi_level": {"−1.5 to 0 eV": 0.45, "−0.3 to 0 eV": 0.3, "0 to 0.3 eV": 0.35, "0 to 1.5 eV": 0.38}, "shares_at_the_fermi_level_percent": {"P 3p": 39, "Pd 4d": 24, "La 5d": 17, "La 4f": 6, "Au 5d": 4, "the rest": 9}, "states_at_the_fermi_level_per_eV_per_atom_of_its_element": {"La 5d": 0.24, "La 4f": 0.088, "Pd 4d": 0.22, "Au 5d": 0.1, "P 3p": 0.27}}, "structure": {"cell": {"a": 4.38, "c": 9.618}, "sites": [["La", "2g", 0, 0.5, 0.2579], ["Pd", "1a", 0, 0, 0], ["Pd", "2g", 0, 0.5, 0.6093], ["Au", "1b", 0.5, 0.5, 0], ["P", "1c", 0.5, 0.5, 0.5], ["P", "1d", 0, 0, 0.5], ["P", "2g", 0, 0.5, 0.8612]], "relaxed_in": "r²SCAN", "starting_structure": "a calculated one from the Alexandria database"}, "ground_state": {"method": "r²SCAN", "program": "our DFT code", "energy_above_hull_meV_per_atom": 56, "magnetic_order": "none"}, "notes_on_the_results": {"notes": ["Part of La 5d lies far down, among the s bands, which pull its lower mark down to −9.4 eV, so that isn't given as a value.", "Within 1.5 eV of the Fermi level the density of states, per eV and atom and averaged over about 0.1 eV, is highest (0.67) at the upper end of that range. Within 1.5 eV of the Fermi level it is lowest (0.25) at +0.75 eV."]}, "run_times": {"this_property": ["Our DFT code, r²SCAN single point with density of states (10 atoms, 256 k-points, 1,575-point k-mesh for the density of states): 27 s on 16 vCPUs (AMD EPYC)."]}}